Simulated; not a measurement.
{"film": "amorphous In–Ga–Zn oxide (In:Ga:Zn = 5:1:6)", "defect": "one added H", "method": "Plane-wave PAW DFT in VASP 6.6.1, with the potentials In_d, Ga_d_GW, Zn, O and H, at 450 eV, in a periodic amorphous cell of about 72 metal atoms, made self-consistent at the one k-point (¼, ¼, ¼). Each run begins with a rough one in PBEsol, which in a charged cell gives a BRMIX warning, as it starts from neutral atoms. Every run is a single point at a structure that r²SCAN relaxed in our DFT code, in a cell that a learned potential had quenched. A defect's structure is a minimum from a search about one site. It needn't be the lowest there, nor its charge the stable one. The cell has one defect for about 100 O, and a uniform background cancels any charge. Its O are matched to the perfect film's by the least movement, which also names any vacant site, and a distance from the defect is from the nearest of that site and its H. r²SCAN and LAK are meta-GGAs, and HSE06 is a screened hybrid. A shift is a core electron's binding energy, as XPS sees it, less its element's mean in the perfect cell. An initial-state shift has no hole, and is that of the depth of r²SCAN's 1s level, for the metals too. A shift with the hole comes from the cost in total energy of taking an electron from one atom's O 1s, In 3d, Ga 2p or Zn 2p shell and out of the cell, while the valence electrons relax, without spin, and the atoms and the other core electrons are held. That cost less the 1s level's depth is set against its mean over eight O, or two atoms of that metal, drawn at random from the perfect cell, and the difference is added to the initial-state shift. A defect's cell is aligned with the perfect one on the levels of the half of the atoms that lie furthest from the defect. The atoms described are any hydroxyl's O, the nearest metal to any H on metal and, where electrons are trapped, the nearby metal or pair of metals whose spheres gain most s electrons in r²SCAN. Beside an H, those must also match the metals that hold the electrons in our DFT code. If that leaves no O or no metal, the most changed one is added, which is that within 4 Å whose 1s level the defect moves most, up or down. In, Ga and Zn count as bonded to O within 2.65, 2.35 and 2.5 Å, and to H within 2.45, 2.2 and 2.25, and H to O within 1.3.", "film's_making": "The film is modelled by 7 cubic, periodic and stoichiometric cells of 162 atoms, with no surface and no hydrogen of their own. A learned potential cooled each from a melt, at 10 K/ps from 1,900 to 700 K, at no pressure. 1 more of this film's cells was dropped for beginning to crystallise. r²SCAN relaxed the cells to zero pressure, though a cube keeps a shear stress of about 1 GPa, and aged them: it put a vacancy (neutral, and +2) or a proton at each O, or a hydride beside each metal atom, relaxed, undid that and relaxed again, and kept any form that was over 0.04 eV lower with no O–O or metal–metal bond. A wider search can still find lower ones. A sputtered or ALD film isn't made so, and its structure may differ.", "known_errors": "An initial-state shift can have the wrong sign beside a defect: in our first 450 or so defects, r²SCAN's hole added 0.4 to 1.0 eV at a hydroxyl, and took 0.3 to 1.0 eV from a metal with trapped electrons, 0.2 ± 0.1 from a hydride's metal and 0.1 ± 0.2 from an O beside a vacancy. Beside a charged defect that was alone, with no free carriers, the shifts would be roughly 0.2 eV higher for each positive charge and lower for each negative one, which can be 100% of them, and that isn't added. The few drawn atoms leave the zero of the shifts with a hole unsure by about 0.04 eV, or 8% of a shift of 0.5 eV. In five defects' cells, a cutoff of 600 eV or four k-points moved r²SCAN's shifts by at most 0.01 eV, or 2% of their mean size. Between gases, such shifts were within about 5% of those of PySCF with all electrons, though each metal had only two or three gases. No larger cell was tried, and no second code has repeated a film.", "lab_check": "Against hydroxyls' measured O 1s shifts in eight crystalline hydroxides and oxyhydroxides, r²SCAN's were 14% (0.16 eV) off on average, mostly too small, which passes our bar of 25%. LAK's and HSE06's were 12% off. In amorphous InGaZnO₄, ZnGa₂O₄ and ZnAl₂O₄, seven separations of O 1s from a metal's line, less the same in that metal's own oxide, were 92% (0.23 eV) off in r²SCAN, which misses that bar, though the sources themselves scatter by 0.1 to 0.3 eV. The shifts of metal–metal bonds in GaSe and InSe had the right sign and were 33% too small, but are too few for a test. No shift at a vacancy or a hydride was checked.", "series": "XPS shifts: added H atoms in amorphous In–Ga–Zn oxide (In:Ga:Zn = 5:1:6)", "cell": {"name": "cell 7, site 100", "atoms_with_no_defect": "In30 Ga6 Zn36 O90", "side_Å": 12.73, "film's_density_g/cm³": 6.14}, "charge": "−1", "hydrogen_is": "a hydroxyl", "atoms_within_4_Å_of_the_defect_or_described_below,_by_their_numbers_in_this_cell,_xyz_in_Å": "H 162: 0.00 0.00 0.00; O 109: -0.87 0.40 -0.21; O 147: 1.21 -1.41 0.18; Zn 65: -1.17 -0.71 -1.87; Zn 39: -0.86 2.24 -1.09; In 7: -1.62 0.31 2.09; In 14: 2.16 -1.00 -1.62; O 126: 0.92 2.74 -0.26; In 11: 1.62 -0.85 2.25; O 146: -1.58 -2.44 -0.85; Zn 70: 0.24 -3.03 -0.25; O 161: 0.47 -0.85 -2.90; O 158: -0.22 -1.73 2.76; O 100: 2.44 1.17 -2.01; O 105: 2.90 0.70 1.63; In 0: 2.86 1.98 0.06; O 74: -0.80 1.71 -3.02; O 131: -3.33 -0.50 1.17; Zn 37: -3.71 0.49 -0.54; O 118: -3.04 -0.20 -2.29; O 148: -2.84 2.41 -0.81; Zn 58: -2.95 -2.35 0.55; Zn 47: -0.03 1.63 3.52", "about_this_form": ["In r²SCAN this form's highest filled level lies over the conduction edge or within 0.3 eV of it, so in a larger cell the band may take its electrons.", "Its H is bonded as at charge +1, and metals nearby trap the two further electrons. Except in Ga-rich films with no In, such forms nearly always lie over their site's form at +1 in HSE06, even with the Fermi level at the conduction edge.", "The film doesn't go back once this defect is undone, so its changes include a lasting rearrangement."], "atoms": [{"line": "O 1s of atom 109", "is": "a hydroxyl's O", "neighbours_(and_how_many_O_each_metal_has)": "Zn at 2.02 Å (4 O), Zn at 2.04 Å (5 O), In at 2.42 Å (5 O); H at 0.981 Å", "from_the_defect_Å": 0.98, "in_the_perfect_film": "Zn at 1.94 Å (4 O), In at 2.03 Å (5 O), In at 2.22 Å (6 O)", "moved_from_there_Å": 2.15, "initial-state_shift_in_r²SCAN_eV": 0.4, "of_which_the_change_from_the_perfect_film_eV": 1.05, "shift_with_the_hole_eV": {"r²SCAN": 1.04, "LAK": 1.16, "HSE06": 1.01}}, {"line": "In 3d of atom 7", "is": "a metal with a share of the trapped electrons", "neighbours": "O at 2.10, 2.42, 2.48, 2.49 and 2.56 Å; nearest metal Zn at 2.52 Å", "from_the_defect_Å": 2.66, "in_the_perfect_film": "O at 2.03, 2.07, 2.15, 2.28 and 2.48 Å; nearest metal Zn at 2.97 Å", "moved_from_there_Å": 0.8, "s_electrons_gained_in_r²SCAN": 0.21, "initial-state_shift_in_r²SCAN_eV": 0.41, "of_which_the_change_from_the_perfect_film_eV": 0.24, "shift_with_the_hole_eV": {"r²SCAN": -0.18, "LAK": -0.17, "HSE06": -0.26}}, {"line": "Zn 2p of atom 47", "is": "a metal with a share of the trapped electrons", "neighbours": "O at 1.87, 2.04 and 2.10 Å; nearest metal In at 2.52 Å", "from_the_defect_Å": 3.88, "in_the_perfect_film": "O at 1.88, 1.94, 2.02 and 2.03 Å; nearest metal In at 2.97 Å", "moved_from_there_Å": 0.04, "s_electrons_gained_in_r²SCAN": 0.06, "initial-state_shift_in_r²SCAN_eV": 0.5, "of_which_the_change_from_the_perfect_film_eV": 0.77, "shift_with_the_hole_eV": {"r²SCAN": -0.03, "LAK": -0.11, "HSE06": -0.1}}], "other_atoms_within_4_Å": {"columns": "the atom (and its neighbours), its distance from the defect in Å, its initial-state shift in r²SCAN, and the change in that from the perfect film, in eV", "rows": ["O 147 (In2Zn) 1.87 -0.04 0.26", "Zn 65 (4 O) 2.31 0.03 -0.21", "Zn 39 (5 O, was 4 O) 2.64 -0.01 -0.42", "In 14 (5 O) 2.88 0.07 0.13", "O 126 (In3Zn) 2.90 0.16 -0.08", "In 11 (5 O, was 6 O) 2.90 -0.20 0.33", "O 146 (InZn3) 3.03 0.28 0.06", "Zn 70 (4 O) 3.05 0.08 0.23", "O 161 (In2Zn2) 3.06 -0.20 -0.05", "O 158 (In2GaZn) 3.26 -0.14 0.00", "O 100 (In3Zn) 3.37 0.32 0.07", "O 105 (In2Zn) 3.39 -0.21 0.20", "In 0 (5 O) 3.48 0.04 0.08", "O 74 (InZn3) 3.56 -0.16 -0.08", "O 131 (InZn3) 3.56 0.21 0.00", "Zn 37 (5 O, was 4 O) 3.78 0.26 0.02", "O 118 (Zn4) 3.81 0.42 -0.15", "O 148 (InZn3) 3.81 0.53 -0.18", "Zn 58 (4 O) 3.81 0.20 0.29"]}, "initial-state_shifts_in_r²SCAN_of_the_cell's_89_O_other_than_a_hydroxyl's": {"mean_change_from_the_perfect_film_of_the_11_within_4_Å_eV": 0.0, "greatest_eV": {"here": 0.74, "at_the_same_sites_in_the_perfect_film": 0.75}, "number_over_+0.8_eV": {"here": 0, "at_the_same_sites_in_the_perfect_film": 0}}, "rough_addition_to_the_shifts_beside_the_defect_if_it_were_alone,_with_no_background_or_free_carriers,_as_a_point_charge_in_the_film's_calculated_static_permittivity_eV": -0.2, "mean_seconds_for_one_hole_on_16_vCPUs,_with_the_last_two_starting_from_r²SCAN's_orbitals": {"the start in PBEsol": 238, "r²SCAN": 381, "LAK": 460, "HSE06": 2482}, "run_times": ["r²SCAN ground state, with core levels and field gradients, in VASP, 2 runs (162 to 163 atoms): 623 to 637 s each on 16 vCPUs (Intel Xeon).", "single points with a core hole in r²SCAN, then LAK, then HSE06, in VASP, 3 runs (163 atoms): 2,936 to 4,238 s each on 16 vCPUs (AMD EPYC, Intel Xeon).", "LAK ground state, with core levels and field gradients, in VASP (163 atoms): 799 s on 16 vCPUs (AMD EPYC).", "HSE06 ground state, with core levels and field gradients, in VASP (163 atoms): 2,880 s on 16 vCPUs (AMD EPYC)."]}